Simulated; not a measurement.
{"formula": "InAs3O9", "space_group": "Cc", "property": "band gap under pressure", "method": {"name": "r²SCAN, from cells of slightly less and more volume with the shape and atoms relaxed, at 0 K", "program": "dft", "known_error": "In our tests of r²SCAN on nine mostly stiff crystals without moments, the gap's dE/d ln V was on average 1.0 eV from the measured one and its dE/dP 7 meV per GPa, though a soft crystal's error per GPa can be many times that."}, "notes": ["The remaining notes are on the crystal's structure and ground state.", "The gap in r²SCAN is typically 20 to 30% too narrow, by our tests."], "structure": {"cell": {"a": 14.085, "b": 6.863, "c": 10.037, "beta": 128.02}, "sites": [["In", "4a", 0, 0.2338, 0], ["As", "4a", 0.1374, 0.4209, 0.8239], ["As", "4a", 0.2591, 0.0596, 0.7786], ["As", "4a", 0.3616, 0.393, 0.6772], ["O", "4a", 0.0302, 0.3335, 0.8267], ["O", "4a", 0.0985, 0.4853, 0.1458], ["O", "4a", 0.1301, -0.0002, 0.0969], ["O", "4a", 0.2202, 0.4024, 0.4793], ["O", "4a", 0.2457, 0.2408, 0.8896], ["O", "4a", 0.3417, 0.1062, 0.423], ["O", "4a", 0.3522, 0.161, 0.7378], ["O", "4a", 0.3628, 0.4449, 0.2987], ["O", "4a", 0.4773, 0.3903, 0.6751]], "relaxed_in": "r²SCAN", "starting_structure": "a calculated one from the Alexandria database"}, "values": {"gap_slope_with_pressure_meV_per_GPa": 39.6, "gap_slope_with_log_volume_eV": -1.56, "least_direct_gap_slope_with_log_volume_eV": -1.56, "hydrostatic_bulk_modulus_GPa": 39.5}, "ground_state": {"method": "r²SCAN", "program": "dft", "energy_above_hull_meV_per_atom": 22, "band_gap_eV": 3.35, "magnetic_order": "none"}, "notes_on_the_results": {"notes": ["With 2% less and more volume (steps of 0.02 in ln V), and the shape and atoms relaxed, the pressure changes by +0.81 and −0.77 GPa, which is a bulk modulus of 39.5 GPa. Each 1% of volume changes a by 0.29%, b by 0.15% and c by 0.34%, and the angles too.", "The r²SCAN gap changes by +28 meV when squeezed and by −35 meV when stretched, so dE/d ln V is −1.56 eV and dE/dP is 39.6 meV per GPa.", "The gap stays direct, so the least direct gap has nearly the same slope."]}, "run_times": {"this_property": ["r²SCAN relaxation in a fixed cell, 7 runs (26 atoms, 108 k-points): from 33 s (3 steps) to 57 s (6 steps) on 16 vCPUs (AMD EPYC), summing to 5.5 min.", "r²SCAN single point with band energies, 3 runs (26 atoms, 30 k-points, bands at 28 k-points): 13 to 16 s each on 16 vCPUs (AMD EPYC), summing to 42 s.", "Together these used 99 vCPU-minutes."]}}